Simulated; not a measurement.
{"formula": "Cs2ReI6", "space_group": "Fm-3m", "property": "Bader charges", "method": {"name": "r²SCAN+rVV10, with Bader's analysis of the density", "program": "our DFT code", "known_error": "In our tests on over 100 crystals, our DFT code's and VASP's mean charges of an element differed by 0.01 e in the median, and by about 0.3 e at most, in perchlorates, where our DFT code's match a calculation with all the electrons."}, "notes": ["A Bader charge is not an oxidation state: in a salt it's usually smaller, and in an alloy it also counts how the atoms share the space.", "Our own script averages the atoms' charges, and gives any maximum of the density on a bond between two like atoms of a non-metal or metalloid to those atoms.", "The values leave out spin–orbit coupling.", "The remaining notes are on the crystal's structure and ground state.", "Without a U, the gap in r²SCAN+rVV10 of a compound with moments on an open d shell can be several times too narrow.", "With spin–orbit coupling a gap in r²SCAN+rVV10 is usually too narrow, so it needn't be nearer the real one than the gap without.", "The magnetic orders were compared without spin–orbit coupling, which is strong on Re, and can change which is lowest.", "r²SCAN+rVV10 can choose the wrong magnetic order, or give one to a crystal that really has none."], "caution": "The crystal's structure or ground state is in some doubt; see the notes after the results.", "structure": {"cell": {"a": 11.399}, "sites": [["Cs", "8c", 0.25, 0.25, 0.25], ["Re", "4a", 0, 0, 0], ["I", "24e", 0.2401, 0, 0]], "relaxed_in": "r²SCAN+rVV10", "starting_structure": "a calculated one, made by putting other elements into a structure from the Materials Project or the Crystallography Open Database and relaxing it with the learned potential PET-OMat"}, "values": {"mean_charges_e": {"Cs": 0.83, "Re": 1.03, "I": -0.45}, "mean_basin_volumes_Å3": {"Cs": 38.5, "Re": 17.3, "I": 45.9}}, "ground_state": {"method": "r²SCAN+rVV10", "program": "our DFT code", "energy_above_hull_meV_per_atom": 0, "magnetic_order": "antiferromagnetic"}, "repeats": [{"of": "Bader's analysis", "report": ["The program critic2 divided VASP's r²SCAN+rVV10 density of our DFT code's structure among the atoms by Bader's method.", "Bader charges, in e, as each element's mean: Cs +0.83, Re +1.01 and I −0.44."]}], "notes_on_the_results": {"notes": ["The remaining notes are on the crystal's structure and ground state.", "In its magnetic order, a distortion strains the crystal by up to 0.2%, which is averaged out in the structure that is given.", "The ground state's band edges weren't searched for again with spin–orbit coupling, so its gap with that may be too wide."]}, "run_times": {"this_property": ["Our DFT code, r²SCAN+rVV10 single point with Bader charges (18 atoms, 64 k-points, spin-polarised): 39 s on 16 vCPUs (AMD EPYC)."]}}